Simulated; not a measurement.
{"formula": "TlCuTe", "space_group": "P-6m2", "property": "electric field gradients and quadrupole couplings", "method": {"name": "r²SCAN+rVV10", "program": "dft", "known_error": "In our tests on 74 crystals, 83 quadrupole couplings of various elements lay typically 10% from the measured ones, and within 25% four times in five, though small ones can be far off."}, "notes": ["The gradients are for atoms at rest. Vzz is the tensor's principal value of largest size. A coupling is the size of eQVzz/h, for the isotope's tabulated quadrupole moment Q (Stone, IAEA, INDC(NDS)-0833, 2021).", "Spin–orbit coupling is left out, which can move the gradients at and beside Tl and Te. In our tests it moved some heavy elements' by next to nothing, and Bi's in Bi₂Se₃ by over half.", "We haven't compared a gradient at Tl with measurement, so the known error doesn't cover it.", "The remaining notes are on the crystal's structure and ground state.", "r²SCAN+rVV10 puts Cu's and Ag's filled d levels too high, so such a compound's gap is typically 0.6 to 1.1 eV too narrow, and can close."], "caution": "Some of these results are doubtful; see the notes after them.", "structure": {"cell": {"a": 4.371, "c": 4.938}, "sites": [["Tl", "1a", 0, 0, 0], ["Cu", "1d", "1/3", "2/3", 0.5], ["Te", "1f", "2/3", "1/3", 0.5]], "relaxed_in": "r²SCAN+rVV10", "starting_structure": "a calculated one from the Alexandria database"}, "values": {"sites": {"Tl": {"Vzz_1e21_V_per_m2": -2.03, "asymmetry": 0.0}, "Cu": {"Vzz_1e21_V_per_m2": 7.96, "asymmetry": 0.0, "Vzz_axis": "along c", "isotope": "63Cu", "quadrupole_coupling_size_MHz": 42.3, "highest_NQR_line_MHz": 21.2}, "Te": {"Vzz_1e21_V_per_m2": -4.87, "asymmetry": 0.0}}}, "ground_state": {"method": "r²SCAN+rVV10", "program": "dft", "energy_above_hull_meV_per_atom": 50, "magnetic_order": "none"}, "notes_on_the_results": {"notes": ["By Löwdin's projections, Cu's d orbitals hold 9.81 electrons, and dxy + dx²−y² − (dxz + dyz)/2 − dz² is −0.03, with z along the axis of Vzz. These counts move charge from anions to cations, so they compare only between sites with like neighbours, and to about 0.03 electron. A positive imbalance makes Vzz more positive, but uneven p orbitals, which aren't counted, often outweigh it.", "At Tl and Te, a coarser mesh of k-points may change the gradient by up to a quarter, or by 0.04 × 10²¹ V/m² where it is small."]}, "run_times": {"this_property": ["r²SCAN+rVV10 single point with electric field gradients (3 atoms, 15,548 k-points): 25 s on 16 vCPUs (Intel Xeon).", "r²SCAN+rVV10 single point with electric field gradients (3 atoms, 6,137 k-points): 48 s on 4 vCPUs (Intel Xeon).", "r²SCAN+rVV10 single point (3 atoms, 3,150 k-points): 28 s on 4 vCPUs (Intel Xeon).", "Together these used 12 vCPU-minutes."]}}